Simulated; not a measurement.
{"formula": "La2CoMnO6", "space_group": "C2/m", "property": "refractive index and optical absorption", "method": {"name": "r²SCAN+U by independent particles, moved to HSE06's gap, without excitons, local fields, phonons or spin–orbit coupling", "program": "dft", "known_error": "We have no test on magnets, and in our tests on 54 other crystals with direct gaps over 1.2 eV, it missed the refractive index measured below the gap by 3% on average."}, "notes": ["In a magnet one shift for all transitions is crude, and those within an ion's own shell, which colour many such crystals, are missing. r²SCAN+U misplaces the f levels of La, so the transitions from or to them are unreliable.", "The onsets share the error of HSE06's gap. In our tests on 44 magnetic insulators of 3d metals, HSE06 missed the measured gap, mostly an edge of absorption, by 0.7 eV on average, and was usually too wide.", "Coordinates of k are in the reciprocal axes of the conventional cell.", "The remaining notes are on the crystal's structure and ground state.", "In our tests on oxides, the gap in r²SCAN with a U missed measured ones by 0.5 eV on average, and was about as often too wide as too narrow.", "r²SCAN+U can choose the wrong magnetic order, or give one to a crystal that really has none."], "caution": "Some of these results are doubtful; see the notes after them.", "structure": {"cell": {"a": 9.514, "b": 5.459, "c": 5.568, "beta": 125.38}, "sites": [["La", "4i", 0.2503, 0, 0.7454], ["Co", "2a", 0, 0, 0], ["Mn", "2d", 0, 0.5, 0.5], ["O", "4i", 0.2601, 0, 0.1859], ["O", "8j", 0.0406, 0.2567, 0.3008]], "relaxed_in": "r²SCAN+U (U = 2.3 eV on Co and 1.7 eV on Mn)", "starting_structure": "a calculated one from the Alexandria database"}, "values": {"refractive_index_at_long_wavelengths": 2.44, "electronic_permittivity": 5.95, "refractive_index_at_589_nm": 2.65, "refractive_index_at_589_nm_by_polarisation": {"perpendicular to the bc plane": 2.6, "along b": 2.65, "along c": 2.69}, "birefringence_at_long_wavelengths": 0.071, "birefringence_at_589_nm": 0.094, "abbe_number": null, "onset_of_direct_absorption_at_1_per_μm_eV": 3.01, "onset_above_band_gap_eV": 0.71, "onset_of_direct_absorption_at_10_per_μm_eV": 3.05, "direct_absorption_at_589_nm_per_μm": 0, "efficiency_of_an_ideal_solar_cell_0.5_μm_thick_by_direct_absorption_percent": 3.2}, "measured": ["Measured on La2CoMnO6 (monoclinic double perovskite, P21/c): electronic permittivity 3.84 (ceramic, 300 K, infrared reflectivity).", "Measured on La2CoMnO6 (monoclinic ordered double perovskite, P21/c): electronic permittivity 4.9 (ceramic, 300 K, infrared reflectivity fit)."], "ground_state": {"method": "r²SCAN+U", "program": "dft", "energy_above_hull_meV_per_atom": 0, "magnetic_order": "ferromagnetic"}, "notes_on_the_results": {"notes": ["Every transition is moved up by 0.93 eV, which makes the least direct gap 3.01 eV, as in HSE06. The band gap in HSE06 is 2.30 eV, and without phonons nothing is absorbed between the two.", "The transition across r²SCAN+U's least direct gap, at the zone-boundary point k = (1, 0, −0.5), is weak: its Kane energy 2|p|²/m is 0.65 eV, as a mean over polarisations. The first transition at that point whose mean Kane energy is 1 eV or more lies 0.04 eV higher. But absorption is strong just above that gap, so the transition across the least direct gap doesn't describe the edge.", "The polarisations' onsets lie close together: their spread, from where one reaches 1 per μm to where all do, is 0.01 eV.", "Up to 10 eV, the mean ε₂, smoothed by 0.1 eV, has peaks of 9.3 at 3.2 eV, 4.5 at 5.9 eV, 4.6 at 7.0 eV and 6.4 at 9.0 eV.", "The mean index rises by 0.2499 from 656 to 486 nm, for an Abbe number of 6.6, which doesn't count, since with phonons the crystal would absorb some of that light across its indirect gap.", "Sunlight (AM1.5G) offers 8.9 mA/cm² above the band gap of 2.30 eV, of which a film 500 nm thick on a mirror, with no reflection at its front, absorbs 1.8 by direct transitions. With only the radiative loss of a perfect absorber with that gap, a film's efficiency would be 3.2%. With so indirect a gap a real film also absorbs with a phonon's help, as silicon does, and could be far more efficient."]}, "run_times": {"this_property": ["HSE06 single point with band energies (10 atoms, 4×4×4 k-mesh, bands at 3 k-points, spin-polarised): 39 s on 16 vCPUs (AMD EPYC).", "r²SCAN+U single point with independent-particle optics (10 atoms, 384 k-points, 110 bands, k·p interpolation between the k-points, spin-polarised): 59 s on 16 vCPUs (AMD EPYC).", "r²SCAN+U single point with independent-particle optics (10 atoms, 384 k-points, 1 k-point for the optics, 49 empty bands, spin-polarised): 48 s on 16 vCPUs (AMD EPYC).", "Together these used 39 vCPU-minutes."]}}